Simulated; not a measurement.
{"formula": "SrMg3Ga2", "space_group": "Immm", "property": "optical response and colour of a metal", "method": {"name": "r²SCAN", "program": "dft", "known_error": "In our tests on 21 metals, its reflectance near 633 nm missed the measured one by 4 percentage points in the median, but by 19 to 28 in copper, TiN and AuAl₂, and in an earlier test by 38 in VN."}, "notes": ["The spectrum is that of independent particles, without local fields or spin–orbit coupling. The free electrons' damping isn't calculated, but taken as 0.1 eV. The transitions between bands are smeared by 0.1 eV, and their lifetimes, which would smooth peaks and dips, are left out.", "A reflectance is a flat surface's at normal incidence, and the colour is that of its mirror reflection in daylight. They and ε are means over polarisations. The film is free-standing and has that mean ε, and the sunlight is AM1.5G. The sphere is far smaller than the wavelength, and a value for a range is a mean over photon energy.", "The lowest plasmon is taken as the first energy at which ε₁ rises through zero with an ε₂ under 2, or under 5 if that zero is sharp. The strongest peak of energy loss can lie far higher. Over 8 eV ε₁ often grazes zero, so the plasmon can be many eV wide, and another zero could have counted. Its energy hasn't been tested against measurement."], "values": {"unscreened_plasma_energy_of_free_electrons_eV": 3.66, "least_unscreened_plasma_energy_over_polarisations_eV": 2.82, "polarisation_of_plasmon_and_onset": "along a", "lowest_plasmon_eV": 11.77, "interband_onset_eV": null, "reflectance_percent": {"450 nm": 65, "550 nm": 61, "633 nm": 60, "650 nm": 60}, "permittivity_at_633_nm": {"ε1": -1.9, "ε2": 28}, "interband_ε2": {"0.5 eV": 37, "0.75 eV": 20, "1 eV": 21, "1.25 eV": 23, "1.5 eV": 28, "2 eV": 27, "3 eV": 13, "5 eV": 3.1}, "plasmonic_quality_−ε1/ε2_at_633_nm": 0.07, "colour_CIELAB": {"L*": 82, "a*": 1, "b*": -3, "C*": 3}, "sunlight_absorbed_by_an_opaque_piece_percent": 40, "daylight_through_a_10_nm_film_percent": 17, "width_of_hyperbolic_range_eV": 0.0, "absorption_of_a_small_sphere_in_water_um2_per_um3": {"400 to 700 nm": 12, "700 to 1350 nm": 4.7}, "mean_interband_ε2_from_800_to_2500_nm": 24}, "structure": {"cell": {"a": 4.576, "b": 8.642, "c": 14.617}, "sites": [["Sr", "4i", 0, 0, 0.1368], ["Mg", "4g", 0, 0.3315, 0], ["Mg", "8l", 0, 0.1856, 0.3408], ["Ga", "4h", 0, 0.3539, 0.5], ["Ga", "4j", 0.5, 0, 0.3146]], "relaxed_in": "r²SCAN", "starting_structure": "a calculated one from the Alexandria database"}, "ground_state": {"method": "r²SCAN", "program": "dft", "energy_above_hull_meV_per_atom": 61, "magnetic_order": "none"}, "notes_on_the_results": {"notes": ["The free electrons' plasma energy is 3.66 eV (4.2 along a, 3.9 along b and 2.8 along c). The plasmon is given for light polarised along a, where the crystal conducts best. That polarisation's ε₁ first rises through zero at 0.86 eV, but with an ε₂ of 20 that is too damped to count as a plasmon. The lowest zero that is sharp, or has little loss, is the plasmon at 11.77 eV.", "Up to 8 eV, the mean ε₂ of the transitions between bands has a local peak of 31 at 1.7 eV. For light polarised along a, the ε₂ of the transitions between bands is already over 1 at 0.3 eV, the lowest energy that is looked at, so no onset is given. A clear window, in which it stays under 1 just above the plasmon, is looked for only where the plasmon lies under 5 eV.", "At 633 nm, by axis, ε is 0.71 + 23i along a, −3.6 + 36i along b and −2.8 + 24i along c. Depending on the polarisation, it reflects 55% along a, 64% along b and 59% along c, a contrast of 9 points.", "The absorption of a small sphere of it in water has no strong, clear peak between 0.5 and 5 eV, but rises to 159 μm² per μm³ by 5 eV. The sphere's plasmon needs ε₁ near −3.5 and a small ε₂.", "From 0.52 eV to 0.99 eV, ε₁ is negative for one polarisation and positive for another, and that is the widest of several such stretches. But to count as hyperbolic it has to be larger in size than ε₂ in both, and no such range is 0.05 eV wide. Within that stretch it comes nearest at 0.76 eV, where ε is −10 + 19i along a, −23 + 19i along b and 13 + 31i along c.", "The remaining notes are on the crystal's structure and ground state.", "Another structure of this formula, one from Alexandria in space group C2/m, lies 45 meV per atom below the crystal."]}, "run_times": {"this_property": ["r²SCAN single point with independent-particle optics (12 atoms, 225 k-points, 158 bands, k·p interpolation between the k-points): 6.2 min on 4 vCPUs (Intel Xeon)."]}}